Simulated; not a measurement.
{"formula": "Fe2IrZn", "space_group": "P4/mmm", "property": "magnetic ground state among collinear orders", "method": {"name": "r²SCAN", "program": "dft", "known_error": "On metals of V to Ni other than oxides and halides in our tests, it told rightly whether a magnet has a net moment or is an antiferromagnet in 82 of 96, made strong magnets' net moments 14% too large on average, and gave moments to 13 of 22 that have no magnetic order. Its competing phases and elements may have used any of our builds. Put on one zero, their energies agreed within 0.13 meV per atom in nine of ten, but about one magnetic run in fifty ended in another state."}, "notes": ["The moments are spins alone, and a site's is that within a sphere whose radius is about 0.4 of its atom's shortest bond.", "The values with spin–orbit coupling rest on a further run, with no atom moved and the spins started along c. All the others leave it out.", "Moments that are too large can reverse the polarisation's sign, as they do in iron.", "r²SCAN puts the magnetic metals Cr, Fe and Co too low in energy beside many of their compounds, so one that has been made can seem unstable, most of all where that element is among its competing phases.", "In our tests r²SCAN made most magnetic metals' net moments too large, a few by over half. A weak moment can be several times too large, and even a large one may not be real."], "caution": "Some of these results are doubtful; see the notes after them.", "values": {"magnetic_order": "ferromagnetic", "kind_of_order_is_decided_in_this_method": true, "net_moment_μB_per_formula_unit": 6.45, "magnetisation_T": 1.45, "site_moments_μB": {"Fe": 3.05, "Ir": 0.56, "Zn": -0.05}, "spin_polarisation_at_fermi_level_percent": -30, "with_spin_orbit": {"sizes_of_spin_moments_μB": {"Fe": 3.04, "Ir": 0.54}, "net_spin_moment_μB_per_formula_unit": 6.4}, "without_it_on_the_same_k_points": {"sizes_of_spin_moments_μB": {"Fe": 3.05, "Ir": 0.56}, "net_spin_moment_μB_per_formula_unit": 6.44}, "list_of_orders": [{"order": "parallel spins", "energy_meV_per_magnetic_atom": 0}, {"order": "spins opposed in none of the Fe–Fe pairs at 2.59 Å, none at 3.66 Å and all at 3.88 Å", "energy_meV_per_magnetic_atom": 7.1}, {"order": "spins opposed in 1/4 of the Fe–Fe pairs at 2.59 Å, half at 3.66 Å and none at 3.88 Å", "energy_meV_per_magnetic_atom": 117}, {"order": "spins opposed in half of the Fe–Fe pairs at 2.59 Å, half at 3.66 Å and none at 3.88 Å", "energy_meV_per_magnetic_atom": 160}, {"order": "spins opposed in all of the Fe–Fe pairs at 2.59 Å, none at 3.66 Å and all at 3.88 Å", "energy_meV_per_magnetic_atom": 273}]}, "structure": {"cell": {"a": 3.665, "c": 3.87}, "sites": [["Fe", "2e", 0, 0.5, 0.5], ["Ir", "1a", 0, 0, 0], ["Zn", "1c", 0.5, 0.5, 0]], "relaxed_in": "r²SCAN", "starting_structure": "a calculated one from the Alexandria database"}, "ground_state": {"method": "r²SCAN", "program": "dft", "energy_above_hull_meV_per_atom": 61}, "notes_on_the_results": {"notes": ["By their coarse meshes of k-points, the list's energies can be several meV off.", "The polarisation is averaged over about 0.1 eV, and is negative since it favours the minority spin.", "This is the lowest state found from 12 collinear starts. The list's distances and energies, per Fe, are from rougher runs with fewer k-points, on the structure relaxed from parallel spins. With the two compared states relaxed and with the full k-points, the best other state lies 5.2 meV per Fe higher. The list leaves out further states, from +187 up."]}}